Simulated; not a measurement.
{"formula": "Mg5In2Si2", "space_group": "Cmce", "property": "electric field gradients and quadrupole couplings", "method": {"name": "r²SCAN", "program": "dft", "known_error": "In our tests on 74 crystals, 83 quadrupole couplings of various elements lay typically 10% from the measured ones, and within 25% four times in five, though small ones can be far off."}, "notes": ["The gradients are for atoms at rest. Vzz is the tensor's principal value of largest size. A coupling is the size of eQVzz/h, for the isotope's tabulated quadrupole moment Q (Stone, IAEA, INDC(NDS)-0833, 2021). A site's number counts its element's sites in the structure's order.", "Spin–orbit coupling is left out, which can move the gradients at and beside In. In our tests it moved some heavy elements' by next to nothing, and Bi's in Bi₂Se₃ by over half."], "caution": "Some of these results are doubtful; see the notes after them.", "structure": {"cell": {"a": 16.694, "b": 6.757, "c": 6.752}, "sites": [["Mg", "4a", 0, 0, 0], ["Mg", "16g", 0.1198, 0.1807, 0.3186], ["In", "8d", 0.2322, 0, 0], ["Si", "8f", 0, 0.1219, 0.6216]], "relaxed_in": "r²SCAN", "starting_structure": "a calculated one from the Alexandria database"}, "values": {"sites": {"Mg1": {"Vzz_1e21_V_per_m2": 2.41, "asymmetry": 0.0, "isotope": "25Mg", "quadrupole_coupling_size_MHz": 11.6, "highest_NQR_line_MHz": 3.48}, "Mg2": {"Vzz_1e21_V_per_m2": -0.89, "asymmetry": 0.49, "isotope": "25Mg", "quadrupole_coupling_size_MHz": 4.29, "highest_NQR_line_MHz": 1.23}, "In": {"Vzz_1e21_V_per_m2": -12.4, "asymmetry": 0.46, "Vzz_axis": "along a", "isotope": "115In", "quadrupole_coupling_size_MHz": 232, "highest_NQR_line_MHz": 38.0}, "Si": {"Vzz_1e21_V_per_m2": -0.79, "asymmetry": 0.0}}}, "ground_state": {"method": "r²SCAN", "program": "dft", "energy_above_hull_meV_per_atom": 77, "magnetic_order": "none"}, "notes_on_the_results": {"notes": ["By Löwdin's projections, In's p orbital along the axis of Vzz holds 1.24 electrons, and the two across it 0.80 each on average. These counts move charge from anions to cations, so they compare only between sites with like neighbours, and to about 0.03 electron. In our tests such counts followed large changes of a gradient, but not always those of about 10%.", "At Mg1, Mg2 and Si, a coarser mesh of k-points may change the gradient by up to a quarter, or by 0.04 × 10²¹ V/m² where it is small."]}, "run_times": {"this_property": ["r²SCAN single point with electric field gradients, 2 runs (18 atoms): 6 s (256 k-points) and 39 s (504 k-points) on 16 vCPUs.", "r²SCAN single point (18 atoms, 270 k-points): 10 s on 16 vCPUs (AMD EPYC).", "Together these used 15 vCPU-minutes."]}}